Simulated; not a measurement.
{"series": "Core levels after adsorption of aromatic rings on bare C54-TiSi₂(001)", "what_changes": "the ring", "about": "These values are gathered from the members' own records, and the series may have further members that aren't given here. A pair of members is compared in the methods that have both. The methods disagree on it if two put it in opposite orders, each by more than any stated margin, and it's otherwise too close to tell if one is within that margin. Signs are counted likewise. A percentage is null where the mean size is within the margin. Agreement between methods doesn't show that they're right.", "quantities": [{"quantity": "N 1s binding energy from the Fermi level, in eV", "methods_and_checks": ["Plane-wave PAW DFT in VASP 6.6.1, as the difference of total energies with and without a core hole, corrected on a surface for the hole's periodic images. Each functional takes the same structure, which r²SCAN+rVV10 in our DFT code relaxed, mostly from a learned potential's proposal. Each element's binding energies are tied to one measured line, so the functionals' agreement on their size shows little, and it's their changes between members that test them. The runs have a frozen core, and on our test molecules r²SCAN's 2p shifts of Al, Si, P and S were on average 6 to 7% larger than all-electron PySCF's, by up to 0.6 eV, and some metals' were off by as large a share or more. A small shift whose initial- and final-state parts nearly cancel can be off by a larger one. A member with unlike atoms of an element gives the sort that its note names. Unless the quantity names an element, that atom can be of another element from one member to the next, as the one that binds comes first. Outside metals each face has its own zero, its vacuum level, so a change of binding energy between faces includes that of their potentials, and spectra wouldn't show it as it stands. Members can differ in their site and coverage, and their own records have the known errors."], "members": [{"member": "pyridine", "note": "1s of N in pyridine, bonded to 2 C, and to Si and Ti of the surface; its sort is unchecked against measurements", "r²SCAN": 398.82, "RPBE": 398.78, "PBEsol": 398.94}, {"member": "pyrrole", "note": "1s of N in pyrrole, bonded to H and 2 C, and to Ti of the surface; its sort is unchecked against measurements", "r²SCAN": 400.17, "RPBE": 400.15, "PBEsol": 400.24}, {"member": "benzotriazole", "note": "1s of N in benzotriazole, bonded to 2 N, and to Si of the surface; its sort is unchecked against measurements", "r²SCAN": 399.56, "RPBE": 399.52, "PBEsol": 399.7}], "agreement": {"margin": 0.1, "all methods": {"on_each_member's_sign": {"agree": 3, "disagree": 0}, "on_each_pair's_order": {"agree": 3, "disagree": 0}}, "RPBE against r²SCAN": {"on_each_member's_sign": {"agree": 3, "disagree": 0}, "on_each_pair's_order": {"agree": 3, "disagree": 0}, "mean_difference": -0.0333, "mean_absolute_difference_as_percent_of_the_mean_size": 0.0, "mean_absolute_difference_in_changes_between_members_as_percent_of_their_mean_size": 1.5}, "PBEsol against r²SCAN": {"on_each_member's_sign": {"agree": 3, "disagree": 0}, "on_each_pair's_order": {"agree": 3, "disagree": 0}, "mean_difference": 0.11, "mean_absolute_difference_as_percent_of_the_mean_size": 0.0, "mean_absolute_difference_in_changes_between_members_as_percent_of_their_mean_size": 5.2}}}, {"quantity": "shift of the named atom's line from the free molecule's, in eV", "methods_and_checks": ["Plane-wave PAW DFT in VASP 6.6.1, as the difference of total energies with and without a core hole, corrected on a surface for the hole's periodic images. Each functional takes the same structure, which r²SCAN+rVV10 in our DFT code relaxed, mostly from a learned potential's proposal. Each element's binding energies are tied to one measured line, so the functionals' agreement on their size shows little, and it's their changes between members that test them. The runs have a frozen core, and on our test molecules r²SCAN's 2p shifts of Al, Si, P and S were on average 6 to 7% larger than all-electron PySCF's, by up to 0.6 eV, and some metals' were off by as large a share or more. A small shift whose initial- and final-state parts nearly cancel can be off by a larger one. A member with unlike atoms of an element gives the sort that its note names. Unless the quantity names an element, that atom can be of another element from one member to the next, as the one that binds comes first. Outside metals each face has its own zero, its vacuum level, so a change of binding energy between faces includes that of their potentials, and spectra wouldn't show it as it stands. Members can differ in their site and coverage, and their own records have the known errors."], "members": [{"member": "pyridine", "note": "1s of N in pyridine, bonded to 2 C, and to Si and Ti of the surface; counted from free pyridine's N bonded to 2 C; its sort is unchecked against measurements", "r²SCAN": -2.0, "RPBE": -2.05, "PBEsol": -1.9}, {"member": "pyrrole", "note": "1s of N in pyrrole, bonded to H and 2 C, and to Ti of the surface; counted from free pyrrole's N bonded to H and 2 C; its sort is unchecked against measurements", "r²SCAN": -2.24, "RPBE": -2.28, "PBEsol": -2.16}, {"member": "thiophene", "note": "2p3/2 of S in thiophene, bonded to 2 C, and to Ti of the surface; counted from free thiophene's S bonded to 2 C; its sort is unchecked against measurements", "r²SCAN": -2.77, "RPBE": -2.8, "PBEsol": -2.67}, {"member": "benzotriazole", "note": "1s of N in benzotriazole, bonded to 2 N, and to Si of the surface; counted from free benzotriazole's N bonded to 2 N; its sort is unchecked against measurements", "r²SCAN": -2.83, "RPBE": -2.82, "PBEsol": -2.68}], "agreement": {"margin": 0.1, "all methods": {"on_each_member's_sign": {"agree": 4, "disagree": 0}, "on_each_pair's_order": {"agree": 5, "disagree": 0, "too_close_to_tell": 1}}, "RPBE against r²SCAN": {"on_each_member's_sign": {"agree": 4, "disagree": 0}, "on_each_pair's_order": {"agree": 5, "disagree": 0, "too_close_to_tell": 1}, "mean_difference": -0.0275, "mean_absolute_difference_as_percent_of_the_mean_size": 1.3, "mean_absolute_difference_in_changes_between_members_as_percent_of_their_mean_size": 6.3}, "PBEsol against r²SCAN": {"on_each_member's_sign": {"agree": 4, "disagree": 0}, "on_each_pair's_order": {"agree": 5, "disagree": 0, "too_close_to_tell": 1}, "mean_difference": 0.108, "mean_absolute_difference_as_percent_of_the_mean_size": 4.4, "mean_absolute_difference_in_changes_between_members_as_percent_of_their_mean_size": 7.0}}}, {"quantity": "C 1s binding energy from the Fermi level, in eV", "methods_and_checks": ["Plane-wave PAW DFT in VASP 6.6.1, as the difference of total energies with and without a core hole, corrected on a surface for the hole's periodic images. Each functional takes the same structure, which r²SCAN+rVV10 in our DFT code relaxed, mostly from a learned potential's proposal. Each element's binding energies are tied to one measured line, so the functionals' agreement on their size shows little, and it's their changes between members that test them. The runs have a frozen core, and on our test molecules r²SCAN's 2p shifts of Al, Si, P and S were on average 6 to 7% larger than all-electron PySCF's, by up to 0.6 eV, and some metals' were off by as large a share or more. A small shift whose initial- and final-state parts nearly cancel can be off by a larger one. A member with unlike atoms of an element gives the sort that its note names. Unless the quantity names an element, that atom can be of another element from one member to the next, as the one that binds comes first. Outside metals each face has its own zero, its vacuum level, so a change of binding energy between faces includes that of their potentials, and spectra wouldn't show it as it stands. Members can differ in their site and coverage, and their own records have the known errors."], "members": [{"member": "pyridine", "note": "1s of C in pyridine, bonded to H, C and N, and to Si of the surface; its sort is unchecked against measurements", "r²SCAN": 284.97, "RPBE": 284.95, "PBEsol": 285.04}, {"member": "pyrrole", "note": "1s of C in pyrrole, bonded to H, N and C, and to Si of the surface; its sort is unchecked against measurements", "r²SCAN": 285.18, "RPBE": 285.18, "PBEsol": 285.28}, {"member": "thiophene", "note": "1s of C in thiophene, bonded to H, C and S, and to Si of the surface; its sort is unchecked against measurements", "r²SCAN": 284.7, "RPBE": 284.68, "PBEsol": 284.78}, {"member": "benzotriazole", "note": "1s of C in benzotriazole, bonded to 2 C and N; its sort is unchecked against measurements", "r²SCAN": 285.73, "RPBE": 285.62, "PBEsol": 285.76}], "agreement": {"margin": 0.1, "all methods": {"on_each_member's_sign": {"agree": 4, "disagree": 0}, "on_each_pair's_order": {"agree": 6, "disagree": 0}}, "RPBE against r²SCAN": {"on_each_member's_sign": {"agree": 4, "disagree": 0}, "on_each_pair's_order": {"agree": 6, "disagree": 0}, "mean_difference": -0.0375, "mean_absolute_difference_as_percent_of_the_mean_size": 0.0, "mean_absolute_difference_in_changes_between_members_as_percent_of_their_mean_size": 10.0}, "PBEsol against r²SCAN": {"on_each_member's_sign": {"agree": 4, "disagree": 0}, "on_each_pair's_order": {"agree": 6, "disagree": 0}, "mean_difference": 0.07, "mean_absolute_difference_as_percent_of_the_mean_size": 0.0, "mean_absolute_difference_in_changes_between_members_as_percent_of_their_mean_size": 6.7}}}, {"quantity": "shift from the substrate's own line, of a surface atom that the species has changed, in eV", "methods_and_checks": ["Plane-wave PAW DFT in VASP 6.6.1, as the difference of total energies with and without a core hole, corrected on a surface for the hole's periodic images. Each functional takes the same structure, which r²SCAN+rVV10 in our DFT code relaxed, mostly from a learned potential's proposal. Each element's binding energies are tied to one measured line, so the functionals' agreement on their size shows little, and it's their changes between members that test them. The runs have a frozen core, and on our test molecules r²SCAN's 2p shifts of Al, Si, P and S were on average 6 to 7% larger than all-electron PySCF's, by up to 0.6 eV, and some metals' were off by as large a share or more. A small shift whose initial- and final-state parts nearly cancel can be off by a larger one. A member with unlike atoms of an element gives the sort that its note names. Unless the quantity names an element, that atom can be of another element from one member to the next, as the one that binds comes first. Outside metals each face has its own zero, its vacuum level, so a change of binding energy between faces includes that of their potentials, and spectra wouldn't show it as it stands. Members can differ in their site and coverage, and their own records have the known errors."], "members": [{"member": "pyridine", "note": "2p3/2 of surface Ti bonded to 8 Si, and to N of the species; its sort is unchecked against measurements", "r²SCAN": 0.59, "RPBE": 0.55, "PBEsol": 0.55}, {"member": "pyrrole", "note": "2p3/2 of surface Ti bonded to 8 Si, and to N of the species; its sort is unchecked against measurements", "r²SCAN": 0.56, "RPBE": 0.51, "PBEsol": 0.5}, {"member": "thiophene", "note": "2p3/2 of surface Ti bonded to 8 Si, and to S of the species; its sort is unchecked against measurements", "r²SCAN": 0.52, "RPBE": 0.47, "PBEsol": 0.47}, {"member": "benzotriazole", "note": "2p3/2 of surface Ti bonded to 8 Si, and to N of the species; its sort is unchecked against measurements", "r²SCAN": 0.61, "RPBE": 0.55, "PBEsol": 0.55}], "agreement": {"margin": 0.1, "all methods": {"on_each_member's_sign": {"agree": 4, "disagree": 0}, "on_each_pair's_order": {"agree": 0, "disagree": 0, "too_close_to_tell": 6}}, "RPBE against r²SCAN": {"on_each_member's_sign": {"agree": 4, "disagree": 0}, "on_each_pair's_order": {"agree": 0, "disagree": 0, "too_close_to_tell": 6}, "mean_difference": -0.05, "mean_absolute_difference_as_percent_of_the_mean_size": 8.8, "mean_absolute_difference_in_changes_between_members_as_percent_of_their_mean_size": null}, "PBEsol against r²SCAN": {"on_each_member's_sign": {"agree": 4, "disagree": 0}, "on_each_pair's_order": {"agree": 0, "disagree": 0, "too_close_to_tell": 6}, "mean_difference": -0.0525, "mean_absolute_difference_as_percent_of_the_mean_size": 9.2, "mean_absolute_difference_in_changes_between_members_as_percent_of_their_mean_size": null}}}]}